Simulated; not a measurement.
{"formula": "Ca3Cu3(AsO4)4", "space_group": "P2_1/c", "property": "dielectric response", "method": {"name": "r²SCAN finite displacements for the vibrations and the Born charges, by forces and Berry phases, and HSE06 perturbation theory for the electronic permittivity, at 0 K, in its magnetic order", "program": "dft", "known_error": "In our tests of this method on magnetic insulators in which HSE06 gave a value, most of them with a U, the electronic permittivity was typically 5% from the measured one (12 crystals, whose mean errors reached 10%), and the static one typically 7% (15, many measured at room temperature, whose mean errors reached 21%)."}, "notes": ["Perturbation theory here doesn't take r²SCAN with spin, so the electronic permittivity is HSE06's, on the same structure.", "The indices and the reflectance, at normal incidence, hold well below the gap and above the vibrations, and the polarisability is by Clausius and Mossotti's relation. A single permittivity is a mean over directions, and the single index and the reflectance follow from the mean electronic permittivity. The principal indices are listed lowest first, and the birefringence is their spread.", "Tensors have x along a and y in the plane of a and b, and a Born tensor is that of the atom at its site's listed position, with a row for each direction of the field. An element's sites are numbered in the structure's order.", "The listed frequencies are harmonic, at Γ and transverse, with each degenerate set given once. Stability away from Γ wasn't calculated.", "The remaining notes are on the crystal's structure and ground state.", "r²SCAN can choose the wrong magnetic order, or give one to a crystal that really has none."], "caution": "The crystal's structure or ground state is in some doubt; see the notes after the results.", "values": {"static_permittivity": 14.1, "electronic_permittivity": 3.12, "ionic_permittivity": 11.0, "refractive_index": 1.77, "principal_refractive_indices": [1.721, 1.782, 1.793], "birefringence": 0.072, "reflectance_below_the_gap": 0.077, "electronic_polarisability_Å3_per_formula_unit": 33.9, "static_permittivity_tensor": [[10.2, 0, 3.9], [0, 15.6, 0], [3.9, 0, 16.5]], "electronic_permittivity_tensor": [[2.96, 0, 0], [0, 3.18, 0], [0, 0, 3.22]], "born_charges_e": [{"site": "Ca1", "mean": 2.62, "tensor": [[2.76, -0.28, -0.63], [0.34, 2.29, -0.16], [-0.21, 0.46, 2.79]]}, {"site": "Ca2", "mean": 2.53, "tensor": [[2.59, -0.11, -0.03], [0.31, 2.43, -0.02], [-0.12, 0.22, 2.57]]}, {"site": "Cu1", "mean": 1.81, "tensor": [[0.98, -0.16, -0.18], [-0.29, 2.53, 0.22], [-0.19, -0.09, 1.93]]}, {"site": "Cu2", "mean": 2.11, "tensor": [[1.8, -0.28, 0.36], [0.18, 2.11, 0.03], [0.08, -0.08, 2.42]]}, {"site": "As1", "mean": 3.53, "tensor": [[3.3, -0.2, 0.09], [0.72, 3.62, 0.05], [0.58, -0.3, 3.69]]}, {"site": "As2", "mean": 3.57, "tensor": [[3.56, -0.2, -0.13], [0.45, 3.59, 0], [0.24, 0.17, 3.55]]}, {"site": "O1", "mean": -1.84, "tensor": [[-1.56, -0.12, -0.09], [0.07, -2.47, -0.28], [-0.15, -0.3, -1.5]]}, {"site": "O2", "mean": -1.73, "tensor": [[-1.46, -0.41, 0.4], [-0.12, -1.78, 0.33], [0.29, 0.51, -1.94]]}, {"site": "O3", "mean": -1.78, "tensor": [[-2.21, -0.32, -0.11], [-0.6, -1.99, -0.21], [-0.39, -0.26, -1.16]]}, {"site": "O4", "mean": -1.75, "tensor": [[-1.15, -0.22, -0.39], [0.04, -1.39, -0.07], [-0.36, -0.12, -2.72]]}, {"site": "O5", "mean": -1.71, "tensor": [[-1.82, -0.02, -0.35], [-0.08, -0.94, -0.1], [-0.39, 0.08, -2.36]]}, {"site": "O6", "mean": -1.72, "tensor": [[-1.81, 0.13, -0.07], [0.5, -2.0, -0.34], [-0.17, -0.3, -1.37]]}, {"site": "O7", "mean": -1.73, "tensor": [[-1.85, -0.05, 0.66], [-0.09, -1.29, -0.19], [0.58, -0.22, -2.05]]}, {"site": "O8", "mean": -1.68, "tensor": [[-1.26, 0.49, 0.07], [0.42, -2.3, -0.15], [0, -0.09, -1.49]]}], "infrared_active_frequencies_cm-1": [34, 44, 71, 78, 83, 92, 94, 102, 106, 107, 109, 124, 129, 135, 139, 140, 150, 153, 161, 167, 177, 177, 183, 184, 187, 196, 209, 217, 222, 233, 239, 239, 252, 252, 259, 262, 270, 271, 275, 275, 285, 302, 303, 323, 323, 328, 341, 350, 350, 381, 391, 395, 397, 406, 407, 416, 429, 478, 484, 491, 496, 512, 530, 555, 567, 727, 731, 772, 785, 789, 792, 801, 806, 813, 817, 846, 849, 883, 884, 888, 912], "permittivity_that_each_adds": [2.74, 1.59, 0.25, 0.65, 0.26, 0.12, 0.15, 0.48, 0.24, 0.05, 0.0, 0.16, 0.11, 0.2, 0.01, 0.35, 0.03, 0.0, 0.26, 0.02, 0.1, 0.0, 0.01, 0.01, 0.07, 0.03, 0.06, 0.11, 0.17, 0.0, 0.11, 0.13, 0.32, 0.15, 0.01, 0.02, 0.01, 0.2, 0.12, 0.02, 0.0, 0.15, 0.0, 0.03, 0.0, 0.0, 0.02, 0.01, 0.06, 0.06, 0.16, 0.08, 0.06, 0.06, 0.01, 0.05, 0.01, 0.0, 0.03, 0.09, 0.0, 0.1, 0.03, 0.07, 0.03, 0.03, 0.07, 0.04, 0.05, 0.05, 0.08, 0.02, 0.04, 0.07, 0.0, 0.0, 0.01, 0.02, 0.06, 0.02, 0.0], "other_optical_frequencies_cm-1": [61, 78, 85, 86, 91, 102, 117, 118, 119, 122, 133, 139, 143, 145, 153, 154, 167, 169, 181, 184, 194, 199, 201, 219, 227, 228, 246, 254, 257, 263, 270, 271, 281, 287, 291, 293, 314, 323, 324, 350, 384, 384, 389, 396, 403, 404, 420, 422, 449, 452, 494, 508, 521, 521, 523, 537, 723, 725, 772, 787, 791, 799, 805, 812, 822, 830, 844, 849, 894, 896, 905, 914], "highest_polar_longitudinal_frequency_cm-1": 936}, "structure": {"cell": {"a": 9.106, "b": 5.042, "c": 16.767, "beta": 116.9}, "sites": [["Ca", "2a", 0, 0, 0], ["Ca", "4e", 0.3055, 0.0342, 0.2679], ["Cu", "2d", 0.5, 0, 0.5], ["Cu", "4e", 0.2081, 0.528, 0.3809], ["As", "4e", 0.0398, 0.514, 0.1595], ["As", "4e", 0.4357, 0.5105, 0.5939], ["O", "4e", 0.0353, 0.6535, 0.6438], ["O", "4e", 0.106, 0.1518, 0.5965], ["O", "4e", 0.1452, 0.5884, 0.8501], ["O", "4e", 0.1911, 0.0453, 0.766], ["O", "4e", 0.2529, 0.5685, 0.5043], ["O", "4e", 0.4192, 0.1974, 0.9216], ["O", "4e", 0.4384, 0.6188, 0.6878], ["O", "4e", 0.4994, 0.1906, 0.6009]], "relaxed_in": "r²SCAN", "starting_structure": "a measured one from the Crystallography Open Database"}, "ground_state": {"method": "r²SCAN", "program": "dft", "energy_above_hull_meV_per_atom": 7, "magnetic_order": "ferrimagnetic", "kind_of_order_is_decided_in_this_method": false}, "notes_on_the_results": {"notes": ["Of the 11.0 that the ions add to the mean permittivity, 2.74 comes from the vibration at 34 cm⁻¹ (kinetic energy 53% O, 19% As and 18% Cu) and 1.59 from that at 44 cm⁻¹ (52% O, 23% As and 15% Cu). The polar vibrations' mean frequency, weighted by what each adds and taken over inverse squares, is 55 cm⁻¹.", "The lowest optical vibration's kinetic energy is 53% O, 19% As and 18% Cu, and the highest one's 82% O and 17% As.", "The structure's symmetry forbids piezoelectricity.", "For comparison, the crystal was relaxed again and calculated wholly in PBEsol, with a U of 7 eV on Cu. Its volume there is the same. Its gap on the k-mesh is then 1.91 eV. That gives a mean electronic permittivity of 3.74 and a static one of 14.9, with the lowest vibration at 33 cm⁻¹. That relaxation, and any run in PBEsol with phonons or Berry phases, count in this record's times, but not in its values.", "The remaining notes are on the crystal's structure and ground state.", "The magnetic order is undecided, since the lowest states are too close to rank with confidence.", "Without a U, the gap in r²SCAN of a compound with moments on an open d shell can be several times too narrow."]}, "run_times": {"this_property": ["r²SCAN finite-difference Γ-point phonons with their ground state (52 atoms, 24 k-points, spin-polarised): 54 min on 16 vCPUs (Intel Xeon).", "r²SCAN single point with Berry-phase polarisation, 79 runs (52 atoms, 48 k-points, spin-polarised): 40 s to 4.5 min each on 16 vCPUs, summing to 3.3 h.", "HSE06 single point (52 atoms, 8 k-points, spin-polarised): 2.4 min on 16 vCPUs (Intel Xeon).", "HSE06 DFPT permittivity and Born charges with their ground state (52 atoms, 8 k-points, further k-points of its own for the field's response, spin-polarised): 38 min on 32 vCPUs (Intel Xeon).", "PBEsol+U single point, 3 runs (52 atoms, spin-polarised): from 30 s (16 k-points) to 65 s (60 k-points) on 16 vCPUs (Intel Xeon), summing to 2.1 min.", "PBEsol+U search for the lowest filling of the orbitals (52 atoms, 6 k-points, spin-polarised, light settings): 94 s on 4 vCPUs (Intel Xeon).", "PBEsol+U relaxation (52 atoms, 16 k-points, spin-polarised, 6 steps): 46 s on 16 vCPUs (Intel Xeon).", "PBEsol+U single point with band energies, 3 runs (52 atoms, 60 k-points, spin-polarised): from 67 s (bands at 15 k-points) to 1.8 min (bands at 55 k-points) on 16 vCPUs (Intel Xeon), summing to 4.3 min.", "PBEsol+U DFPT Γ-point phonons, permittivity and Born charges with their ground state (52 atoms, 24 k-points, further k-points of its own for the field's response, spin-polarised): 35 min on 16 vCPUs (Intel Xeon).", "Together these used 99 vCPU-hours."]}}